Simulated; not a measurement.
{"formula": "Cd3BeTe4", "space_group": "I-42m", "property": "point defect", "of": {"defect": "interstitial Cd"}, "method": {"name": "r²SCAN+rVV10 supercell at one k-point, searched from several starting structures in PBEsol, corrected for its size, and set against HSE06's band edges", "program": "VASP 6.6.1, with our DFT code for the band edges and the permittivity, and pydefect 0.10.1 for the correction"}, "notes": ["Charges from +2 to 0 were calculated, in a supercell of 48 atoms whose images lie 11.8 Å apart. There, at one mean-value k-point, away from Γ, VASP relaxed eight defect structures with PBEsol, and then, with r²SCAN+rVV10, the best at each charge that the defect held. A relaxation stops, often at its first step in the second functional, once it is predicted to gain under 4 meV more in the first or 8 meV in the second, and that gain is counted. One that runs out of steps may have up to 50 meV left. The size correction (after Kumagai and Oba) uses a static permittivity of 10.1 to 10.4 by axis.", "Each charge's spin was chosen at a k-point that splits degenerate levels, and in PBEsol unless another came close there, so a higher one may be the true one. Only its likeliest places were calculated, so a lower one may have been missed. Only the nearest neighbours are listed, so longer bonds may be left out.", "The remaining notes are on the crystal's structure and ground state.", "The gap in r²SCAN+rVV10 is typically 20 to 30% too narrow, by our tests.", "With spin–orbit coupling a gap in r²SCAN+rVV10 is usually too narrow, so it needn't be nearer the real one than the gap without."], "caution": "Some of these results are doubtful; see the notes after them.", "values": {"host_band_gap_eV": 2.07, "stable_charges": [2, 1, 0], "further_charges_may_be_stable": true, "transition_levels": [{"charges": "+2/+1", "above_valence_band_eV": 1.02, "below_conduction_band_eV": 1.05}, {"charges": "+1/0", "above_valence_band_eV": 1.26, "below_conduction_band_eV": 0.8}], "formation_energy_with_fermi_level_at_valence_band_top_eV": {"+2": 0.02, "+1": 1.04, "0": 2.3}, "formation_energy_with_fermi_level_in_mid_gap_eV": 2.07, "growth_for_these_energies": {"favours_the_defect": "most", "chemical_potentials_from_elements_at_0_K_eV": {"Cd": -0.11}, "in_equilibrium_with": ["the phases into which the crystal would decompose, in its place", "elemental Be", "solid BeTe from the Materials Project", "solid CdTe from the Materials Project"]}, "opposite_growth": {"chemical_potentials_from_elements_at_0_K_eV": {"Cd": -1.03}, "in_equilibrium_with": ["the phases into which the crystal would decompose, in its place", "elemental Te", "solid CdTe from the Materials Project"], "adds_to_formation_energy_eV": 0.92}, "unpaired_electrons": {"+2": 0, "+1": 1, "0": 0}, "capture_of_a_carrier": {"charge_before": 2, "captures": "electron", "zero_phonon_line_eV": 1.05, "relaxation_energy_eV": 0.72, "mean_phonon_energy_meV": null, "huang_rhys_factor": null, "classical_barrier_to_nonradiative_capture_eV": null, "emission_peak_if_radiative_eV": null, "emission_width_at_300_K_eV": null}}, "structure": {"cell": {"a": 6.305, "c": 12.496}, "sites": [["Cd", "2a", 0, 0, 0], ["Cd", "4d", 0, 0.5, 0.25], ["Be", "2b", 0, 0, 0.5], ["Te", "8i", 0.2248, 0.2248, 0.3857]], "relaxed_in": "r²SCAN+rVV10", "starting_structure": "a calculated one from the Alexandria database"}, "ground_state": {"method": "r²SCAN+rVV10", "program": "our DFT code", "energy_above_hull_meV_per_atom": 15, "magnetic_order": "none"}, "notes_on_the_results": {"notes": ["Aligned by the mean electrostatic potential, HSE06's valence-band top lies 0.23 eV below r²SCAN+rVV10's, and its conduction-band bottom 0.16 eV above r²SCAN+rVV10's, whose gap is 1.67 eV with the supercell's settings. These values leave out spin–orbit coupling, which narrows the ground state's gap by 0.27 eV. Unless it is said below, a deep level stays put while those edges move, so its depth changes by that edge's shift.", "At a charge of +2, it has 4 Te at 2.80 Å, 2 Be at 3.20 Å and 4 Cd at 3.23 to 3.30 Å. At a charge of +1, with one unpaired electron and 31% of the atoms' spin on one Cd, it has 4 Te at 2.92 to 3.01 Å, 5 Cd at 2.93 to 3.23 Å and 1 Be at 3.43 Å. At a charge of 0, it has 5 Cd at 2.79 to 3.15 Å and 4 Te at 2.99 to 3.15 Å.", "These energies put the crystal 15 meV per atom above its competing phases of other formulas, which is within the functional's error, so it is taken as level with them, which narrows the chemical potentials' range or fixes them. From its element at 0 K, whatever else that would form, it costs 0.11 eV less.", "At a charge of +2 the defect can capture an electron from the conduction-band bottom, which frees 1.05 eV. The atoms then rearrange, by 45.7 amu^½ Å in mass-weighted distance, and give 0.72 eV to phonons, so the emission peaks at 0.33 eV. Of that relaxation, 0.05 eV is the correction for the cell's size, mostly for the ions' polarisation beyond it. The motion and its forces are only those within the cell. An atom moves by 1.5 Å or more, so that distance is too long if a like site lies nearer. By the forces that set off that motion, the phonons' mean energy is 8 meV, and so the Huang–Rhys factor is 88. That makes the band 0.18 eV wide at half its height in the cold, and 0.46 eV at 300 K. The two states' parabolas cross 0.04 eV up, which is the classical barrier to capture without light. Any error in HSE06's gap passes into these energies. One pair of parabolas doesn't describe so long a move, so the phonons' energy, the Huang–Rhys factor and the barrier can't be trusted. By these energies so much of what the capture frees goes to phonons that it would hardly give light, so its peak and width are only for information. In our tests in GaN, this method's emission peaks were 0.15 to 0.9 eV too low.", "No run was made at a negative charge, since the search stops where PBEsol shows no level of the defect's own for more electrons, so such a state isn't ruled out."], "on_the_method": {"known_error": "This sort of defect wasn't checked systematically, but donors' levels deeper than 0.1 eV were 0.4 eV from measured ones on average, and anion vacancies' 0.6 eV; formation energies were 0.5 eV off for Schottky and Frenkel pairs, nearly all in halides, and a like calculation of neutral oxygen vacancies was 0.8 eV off."}}, "run_times": {"this_property": ["Our DFT code, r²SCAN single point, 2 runs (8 atoms): 8 s (36 k-points) and 11 s (147 k-points) on 4 vCPUs (AMD EPYC).", "Our DFT code, r²SCAN single point with band energies, 2 runs (8 atoms, 36 k-points): 7 s (bands at 3 k-points) and 16 s (bands at 39 k-points) on 4 vCPUs (AMD EPYC).", "Our DFT code, HSE06 single point with band energies (8 atoms, 75 k-points, bands at 2 k-points): 69 s on 16 vCPUs (AMD EPYC).", "Our DFT code, r²SCAN single point with band energies (8 atoms, 75 k-points, bands at 4 k-points): 9 s on 4 vCPUs (AMD EPYC).", "Our DFT code, r²SCAN DFPT Γ-point phonons, permittivity and Born charges with their ground state (8 atoms, 75 k-points, 6×6×6 k-mesh for the density and further k-points of its own for the field's response): 51 s on 16 vCPUs (AMD EPYC).", "pydefect, finite-size charge corrections, 9 runs: 2 s each on 4 vCPUs (AMD EPYC), summing to 18 s.", "Its runs, timed or not, include those on the perfect crystal, and any on an element, but not those behind its hull of competing phases."]}}